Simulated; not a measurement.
{"formula": "NbOF3", "space_group": "Cmcm", "property": "point defect", "of": {"defect": "interstitial Nb"}, "method": {"name": "HSE06 supercell at one k-point, with the atoms held where r²SCAN+rVV10 left them after a search in PBEsol, and corrected for its size", "program": "VASP 6.6.1, with our DFT code for the band gap and the permittivities, and pydefect 0.10.1 for the correction"}, "notes": ["Charges from +5 to +1 were calculated, in a supercell of 80 atoms whose images lie 11.1 Å apart. There, at one mean-value k-point, away from Γ, VASP relaxed eleven defect structures with PBEsol, and then, with r²SCAN+rVV10, the best at each charge that the defect held. A relaxation stops, often at its first step in the second functional, once it is predicted to gain under 4 meV more in the first or 8 meV in the second, and that gain is counted. One that runs out of steps may have up to 50 meV left. The size correction (after Kumagai and Oba) uses a static permittivity of 5 to 161 by axis.", "Each charge's spin was chosen at a k-point that splits degenerate levels, and in PBEsol unless another came close there, so a higher one may be the true one. Only its likeliest places were calculated, so a lower one may have been missed. Only the nearest neighbours are listed, so longer bonds may be left out.", "In such a compound of Nb, HSE06's gap may be too wide as well as too narrow, and the levels' depths err with it.", "The remaining notes are on the crystal's structure and ground state.", "In a wide-gap oxide of Ti, V, Nb, Ta, Mo or W, the gap in r²SCAN+rVV10 is typically 0 to 15% below the measured edge of absorption, by our tests."], "caution": "Some of these results are doubtful; see the notes after them.", "structure": {"cell": {"a": 8.184, "b": 5.575, "c": 5.615}, "sites": [["Nb", "4c", 0, 0.2236, 0.25], ["O", "4a", 0, 0, 0], ["F", "4b", 0, 0.5, 0], ["F", "8g", 0.224, 0.2902, 0.25]], "relaxed_in": "r²SCAN+rVV10", "starting_structure": "a calculated one from the Open Quantum Materials Database"}, "values": {"host_band_gap_eV": 4.04, "stable_charges": null, "transition_levels": [{"charges": "+5/+4", "above_valence_band_eV": null, "below_conduction_band_eV": null}, {"charges": "+4/+3", "above_valence_band_eV": null, "below_conduction_band_eV": null}, {"charges": "+3/+2", "above_valence_band_eV": null, "below_conduction_band_eV": null}, {"charges": "+2/+1", "above_valence_band_eV": null, "below_conduction_band_eV": null}, {"charges": "+1/0", "above_valence_band_eV": null, "below_conduction_band_eV": null}]}, "ground_state": {"method": "r²SCAN+rVV10", "program": "our DFT code", "energy_above_hull_meV_per_atom": 0, "magnetic_order": "none"}, "notes_on_the_results": {"notes": ["VASP then ran HSE06 on three of the defect's structures and on the perfect cell, with the atoms held. Those are the states that were stable in r²SCAN or might become so, with any other spin that lay lowest in PBEsol but that neither of the two could hold, and the hybrid hasn't tested any other charge. The valence-band top is the perfect cell's highest level, moved by r²SCAN's step from its k-point to the true top, and the gap of 4.0 eV is HSE06's by our DFT code.", "As the Fermi level rises through the gap, the defect's charge seems to go from +5 to +4, then +3, then +2, then +1, then 0. (+5/+4) isn't settled: at a charge of +4, the study in r²SCAN, with self-interaction taken out, traps its electron, and the hybrid binds it less than that study does, and by under 0.6 eV if at all, on a structure from that study. Whatever that state's energy, the charges +5 and +3 cross 3.64 eV above the valence-band top and 0.40 eV below the conduction-band bottom. (+4/+3) isn't settled: at a charge of +4, the study in r²SCAN, with self-interaction taken out, traps its electron, and the hybrid binds it less than that study does, and by under 0.6 eV if at all, on a structure from that study. The charge of +3 may not be stable at all, since the state at a charge of +4 may lie lower. (+3/+2) isn't settled: at a charge of +2, its electron might trap itself in so polar a crystal, and no distortion that would trap it was calculated. (+2/+1) isn't settled: at a charge of +2, its electron might trap itself in so polar a crystal, and no distortion that would trap it was calculated. (+1/0) isn't settled: at a charge of +1, a further electron may well be held like the one before it, but this method can't show by how much. It isn't known whether the defect can turn negative.", "Counting from the valence-band top, the study from r²SCAN+rVV10's energies, in the same gap, has (+5/+4) at 3.10 eV; (+4/+3) not settled; (+3/+2) not settled; (+2/+1) not settled; (+1/0) not settled. That study's energy at a charge of +4 isn't plain r²SCAN's, whose self-interaction tends to spread a carrier. The trapped electron's energy is taken from its orbital, as calculated in the same structure without that carrier. Not all of that study's levels are settled.", "At a charge of +3, it has 6 F at 2.03 to 2.23 Å and 2 O at 2.11 Å, and 3 F atoms have moved 0.9 Å off their sites. At a charge of +5, it has 6 F at 1.91 to 2.13 Å and 2 O at 2.08 Å, and 3 F atoms have moved 0.7 to 1.0 Å off their sites.", "At a charge of +5, HSE06 leaves a force of 0.7 eV/Å, net of any in the perfect cell, on an atom, so that state might gain up to some tenths of an eV by relaxing. With self-interaction taken out, the study in r²SCAN traps an electron 0.94 eV from the conduction-band bottom, at a charge of +4. Methods can differ by half an eV or more on such a carrier, even on one structure.", "Where Nb has a partly filled d or f shell, its levels are less sure, since its structures and spins come from semilocal functionals, and a hybrid too can misplace such a shell. At a charge of +5 the correction for the cell's size is 1.1 eV. It takes the charge as a point, and hasn't been tested here at so high a charge, so what rests on that state is less sure than usual.", "These further numbers aren't settled. A state at a charge of +4 isn't counted, since a carrier is bound less than in r²SCAN with its self-interaction taken out. If it is counted, then by HSE06's own states, at +5, +4 and +3, (+5/+4) lies 0.53 eV below the conduction-band bottom, and (+4/+3) lies 0.27 eV below the conduction-band bottom."], "on_the_method": {"known_error": "This sort of defect wasn't checked systematically, but donors' levels deeper than 0.1 eV were 0.3 eV from measured ones on average, and anion vacancies' 0.5 eV."}}, "run_times": {"this_property": ["Our DFT code, r²SCAN single point, 2 runs (10 atoms): 5 s (72 k-points) and 8 s (300 k-points) on 4 vCPUs (AMD EPYC).", "Our DFT code, r²SCAN single point with band energies, 2 runs (10 atoms, 72 k-points): 7 s (bands at 4 k-points) and 9 s (bands at 92 k-points) on 4 vCPUs (AMD EPYC).", "Our DFT code, HSE06 single point (10 atoms, 48 k-points): 16 s on 16 vCPUs (AMD EPYC).", "Our DFT code, r²SCAN single point with band energies (10 atoms, 180 k-points, bands at 4 k-points): 6 s on 4 vCPUs (AMD EPYC).", "Our DFT code, r²SCAN DFPT Γ-point phonons, permittivity and Born charges with their ground state (10 atoms, 72 k-points, further k-points of its own for the field's response): 31 s on 16 vCPUs (AMD EPYC).", "pydefect, finite-size charge corrections, 23 runs: 2 to 11 s each on 4 vCPUs, summing to 71 s.", "Its runs, timed or not, include those on the perfect crystal, and the semilocal search for the defect's structures."]}}